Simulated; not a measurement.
{"series": "Knocking Cl, kicked with any ligands of its own, off bare Al(110), along the normal, after a modification (added Cl)", "what_changes": "the coverage, and with it the site", "about": "These values are gathered from the members' own records, and the series may have further members that aren't given here. A pair of members is compared in the methods that have both. The methods disagree on it if two put it in opposite orders, each by more than any stated margin, and it's otherwise too close to tell if one is within that margin. Signs are counted likewise. A percentage is null where the mean size is within the margin. Agreement between methods doesn't show that they're right.", "quantities": [{"quantity": "the least kick that takes it off, in eV", "methods_and_checks": ["Molecular dynamics in r²SCAN in VASP, on few k-points, with each threshold found to within 3%. Where surfaces are compared, each has one site, chosen for its few bonds to the host, and beside a foreign atom if any is. It needn't be the easiest site. A group's atoms all get the same velocity, and the threshold for a recoil of just one of them could be quite different. A sample was searched again in other functionals. Three thresholds in r²SCAN were checked against electron-beam damage. A threshold's largest part is the energy to free an atom, which was checked by 24 elements' cohesive energies, without zero-point or spin–orbit terms. In r²SCAN those are a mean of 0.36 eV (6%) off, and the differences between elements 0.51 eV (25%), of which 94% have the right sign. The three thresholds meet the marks that were set beforehand, but those differences miss theirs, of 20%, so a comparison between elemental solids is rough."], "members": [{"member": "1 in the cell, or 1.1 per nm²: Cl from atom 64, with 1 bond to Al", "note": "Its own record lists doubts.", "r²SCAN": 4.84}, {"member": "2 in the cell, or 2.2 per nm²: Cl from atom 64, with 1 bond to Al", "r²SCAN": 5.01}, {"member": "4 in the cell, or 4.4 per nm²: Cl from atom 65, with 1 bond to Al", "r²SCAN": 4.96}, {"member": "6 in the cell, or 6.7 per nm²: Cl from atom 65, with 1 bond to Al", "note": "Its own record lists doubts.", "r²SCAN": 4.79}, {"member": "8 in the cell, or 8.9 per nm²: Cl from atom 71, with 1 bond to Al", "note": "Cl₃Al leaves.", "r²SCAN": 4.68}, {"member": "12 in the cell, or 13.3 per nm²: Cl from atom 59, with 1 bond to Al", "note": "Cl₃Al leaves.", "r²SCAN": 3.33}, {"member": "16 in the cell, or 17.8 per nm²: Cl from atom 60, with 1 bond to Al", "note": "The search was stopped unfinished, for want of computing time. A kick of 5.508 eV took the Cl off, as Cl₃Al. The threshold may be much lower."}]}, {"quantity": "the frozen removal energy, in eV", "methods_and_checks": ["In VASP, on few k-points. The energy to take the kicked atoms far away with every atom frozen, theirs and the slab's, as single points on the r²SCAN structure. The slab and the free atoms are each neutral, and each the lowest that a few starting spins led to. The other methods start from r²SCAN's electronic states, and only rVV10 has long-range dispersion. Nothing relaxes, so it's more than a desorption energy. It can't be measured."], "members": [{"member": "1 in the cell, or 1.1 per nm²: Cl from atom 64, with 1 bond to Al", "note": "Its own record lists doubts.", "r²SCAN": 3.83, "r²SCAN+rVV10": 3.91, "PBEsol": 3.97, "RPBE": 3.54}, {"member": "2 in the cell, or 2.2 per nm²: Cl from atom 64, with 1 bond to Al", "r²SCAN": 3.79, "r²SCAN+rVV10": 3.88, "PBEsol": 3.94, "RPBE": 3.5}, {"member": "4 in the cell, or 4.4 per nm²: Cl from atom 65, with 1 bond to Al", "r²SCAN": 3.77, "r²SCAN+rVV10": 3.86, "PBEsol": 3.91, "RPBE": 3.48}, {"member": "6 in the cell, or 6.7 per nm²: Cl from atom 65, with 1 bond to Al", "note": "Its own record lists doubts.", "r²SCAN": 3.71, "r²SCAN+rVV10": 3.83, "PBEsol": 3.85, "RPBE": 3.38}, {"member": "8 in the cell, or 8.9 per nm²: Cl from atom 71, with 1 bond to Al", "r²SCAN": 4.99, "r²SCAN+rVV10": 5.07, "PBEsol": 5.12, "RPBE": 4.66}, {"member": "12 in the cell, or 13.3 per nm²: Cl from atom 59, with 1 bond to Al", "r²SCAN": 4.98, "r²SCAN+rVV10": 5.07, "PBEsol": 5.08, "RPBE": 4.63}, {"member": "16 in the cell, or 17.8 per nm²: Cl from atom 60, with 1 bond to Al", "r²SCAN": 4.94, "r²SCAN+rVV10": 5.07, "PBEsol": 5.05, "RPBE": 4.56}], "agreement": {"margin": 0.1, "all methods": {"on_each_member's_sign": {"agree": 7, "disagree": 0}, "on_each_pair's_order": {"agree": 12, "disagree": 0, "too_close_to_tell": 9}}, "r²SCAN+rVV10 against r²SCAN": {"on_each_member's_sign": {"agree": 7, "disagree": 0}, "on_each_pair's_order": {"agree": 12, "disagree": 0, "too_close_to_tell": 9}, "mean_difference": 0.0971, "mean_absolute_difference_as_percent_of_the_mean_size": 2.3, "mean_absolute_difference_in_changes_between_members_as_percent_of_their_mean_size": 3.1}, "PBEsol against r²SCAN": {"on_each_member's_sign": {"agree": 7, "disagree": 0}, "on_each_pair's_order": {"agree": 13, "disagree": 0, "too_close_to_tell": 8}, "mean_difference": 0.13, "mean_absolute_difference_as_percent_of_the_mean_size": 3.0, "mean_absolute_difference_in_changes_between_members_as_percent_of_their_mean_size": 3.0}, "RPBE against r²SCAN": {"on_each_member's_sign": {"agree": 7, "disagree": 0}, "on_each_pair's_order": {"agree": 13, "disagree": 0, "too_close_to_tell": 8}, "mean_difference": -0.323, "mean_absolute_difference_as_percent_of_the_mean_size": 7.5, "mean_absolute_difference_in_changes_between_members_as_percent_of_their_mean_size": 5.8}}}]}